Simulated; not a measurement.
{"formula": "Zr6SiSb2", "space_group": "P-62m", "property": "surface energy and work function", "of": {"face": "(0 0 0 1)", "terminations": ["Zr3Sb2, with Zr3Si at 1.97 Å beneath it as cut", "Zr3Si, with Zr3Sb2 at 1.97 Å beneath it as cut"]}, "method": {"name": "r²SCAN on a slab", "program": "dft", "known_error": "In our r²SCAN tests, work functions were 0.2 eV too low on average and up to 0.7 (37 faces of 16 crystals), and five elements' mean surface energies within 21% of measurement; compounds' are untested."}, "notes": ["The surface stress is rough: in our test on one face of a metal, it went from 0.8 to 1.9 N/m with the mesh and the thickness.", "The cut breaks 18.2 Zr–Zr (3.28 to 3.38 Å), 12.1 Zr–Sb (3.05 Å) and 6.1 Zr–Si (2.69 Å) bonds per nm², for the two new faces together.", "The slab's two sides differ, so its energy and stress are their means, and any pair of numbers is in the order of the terminations.", "The slab is bare and stoichiometric. A learned potential (PET-OMat) chose its cut and starting positions, from which r²SCAN relaxed it, with its middle held. A reconstruction may have been missed, and no other thickness was tried.", "The values leave out spin–orbit coupling."], "values": {"mean_surface_energy_J_per_m2": 1.87, "work_function_eV": [3.82, 3.14], "mean_tensile_surface_stress_averaged_over_directions_N_per_m": 1.1, "outer_atoms_move_out_from_slab_middle_A": [{"Zr": -0.07, "Sb": 0.06}, {"Zr": -0.21, "Si": 0.02}]}, "structure": {"cell": {"a": 7.563, "c": 3.949}, "sites": [["Zr", "3f", 0.3958, 0, 0], ["Zr", "3g", 0.7586, 0, 0.5], ["Si", "1a", 0, 0, 0], ["Sb", "2d", "1/3", "2/3", 0.5]], "relaxed_in": "r²SCAN", "starting_structure": "a calculated one from the Open Quantum Materials Database", "slab": {"atoms": 27, "thickness_A": 11.8, "surface_cell": {"a": 7.56, "b": 7.56, "gamma": 120.0}}}, "ground_state": {"method": "r²SCAN", "program": "dft", "energy_above_hull_meV_per_atom": 0, "magnetic_order": "none"}, "run_times": {"this_property": ["The learned potential PET-OMat, first guess at the structure, which DFT may not use (9 atoms): 9 s on 4 vCPUs (AMD EPYC).", "The learned potential PET-OMat, screening and relaxations of candidate slabs, 3 runs (at most 112 atoms): from 27 s (1 face) to 4.1 min (10 faces) on 16 vCPUs (AMD EPYC), summing to 5.9 min.", "r²SCAN relaxation in a fixed cell, 3 runs (cell with vacuum, 5 steps): from 18 s (27 atoms, 25 k-points) to 34 s (27 atoms, 30 k-points) on 16 vCPUs (AMD EPYC), summing to 73 s.", "r²SCAN single point, 3 runs (cell with vacuum): from 14 s (27 atoms, 64 k-points) to 37 s (18 atoms, 112 k-points) on 16 vCPUs (AMD EPYC), summing to 78 s.", "r²SCAN single point, 3 runs (9 atoms): from 47 s (1,088 k-points) to 2.9 min (1,120 k-points) on 4 vCPUs (Intel Xeon), summing to 6.5 min.", "Together these used 2.7 vCPU-hours.", "These runs were for 3 cuts of its faces together."]}}